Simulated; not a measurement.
{"formula": "CuMgP2O7", "space_group": "P-1", "property": "magnetic ground state among collinear orders", "method": {"name": "r²SCAN", "program": "dft", "known_error": "On insulators without a U in our tests, it told rightly whether a magnet has a net moment or is an antiferromagnet in 124 of 135, missed measured ordered moments by 0.4 μB on average, and gave an order to 9 of 22 that really have none. Its competing phases and elements may have used any of our builds. Put on one zero, their energies agreed within 0.13 meV per atom in nine of ten, but about one magnetic run in fifty ended in another state."}, "notes": ["The moments are spins alone, and a site's is that within a sphere whose radius is about 0.4 of its atom's shortest bond.", "A label such as O2 counts that element's sites, in the structure's order."], "caution": "Some of these results are doubtful; see the notes after them.", "structure": {"cell": {"a": 6.109, "b": 6.259, "c": 7.174, "alpha": 69.49, "beta": 75.84, "gamma": 80.93}, "sites": [["Cu", "2i", 0.1661, 0.0922, 0.2772], ["Mg", "2i", 0.4427, 0.2846, 0.6948], ["P", "2i", 0.1039, 0.6387, 0.1733], ["P", "2i", 0.3379, 0.7896, 0.7344], ["O", "2i", 0.1284, 0.2536, 0.8585], ["O", "2i", 0.1125, 0.3926, 0.3085], ["O", "2i", 0.1478, 0.9479, 0.647], ["O", "2i", 0.2413, 0.7851, 0.2303], ["O", "2i", 0.2502, 0.6231, 0.9552], ["O", "2i", 0.4485, 0.63, 0.6139], ["O", "2i", 0.507, 0.9379, 0.7486]], "relaxed_in": "r²SCAN", "starting_structure": "a calculated one from the Alexandria database"}, "values": {"magnetic_order": "antiferromagnetic", "kind_of_order_is_decided_in_this_method": true, "net_moment_μB_per_formula_unit": 0.0, "site_moments_μB": {"Cu": [0.72, -0.72], "O2": [0.05, -0.05], "O3": [0.05, -0.05], "O4": [0.04, -0.04], "O7": [0.04, -0.04]}, "list_of_orders": [{"order": "the ground state's order (spins opposed in all of the Cu–Cu pairs at 3.26 Å, none at 5.25 Å, all at 5.40 Å and none at 5.70 Å)", "energy_meV_per_magnetic_atom": -6.8}, {"order": "spins opposed in none of the Cu–Cu pairs at 3.26 Å, none at 5.25 Å, all at 5.40 Å and none at 5.70 Å", "energy_meV_per_magnetic_atom": -6.7}, {"order": "spins opposed in all of the Cu–Cu pairs at 3.26 Å, all at 5.25 Å, none at 5.40 Å and all at 5.70 Å", "energy_meV_per_magnetic_atom": -6.7}, {"order": "spins opposed in none of the Cu–Cu pairs at 3.26 Å, all at 5.25 Å, none at 5.40 Å and all at 5.70 Å", "energy_meV_per_magnetic_atom": -6.5}, {"order": "parallel spins", "energy_meV_per_magnetic_atom": 0}]}, "ground_state": {"method": "r²SCAN", "program": "dft", "energy_above_hull_meV_per_atom": 27}, "notes_on_the_results": {"notes": ["By their coarse meshes of k-points, the list's energies can be several meV off.", "The crystal lies 27 meV per atom above another structure of this formula, one from the Materials Project in space group P-1 too but with its atoms arranged differently.", "Spins are opposed in all of the Cu–Cu pairs at 3.26 Å. The spins form alternating (−1 1 2) layers, 2.7 Å apart.", "This is the lowest state found from 17 collinear starts. The list's distances and energies, per Cu, are from rougher runs with fewer k-points, on the structure relaxed from parallel spins. With the full k-points, and relaxed only where that promised a gain, this state lies 6.9 meV per Cu below parallel spins. Relaxing this order promised next to no gain, so its structure is the one to which the parallel start relaxed. The list leaves out further states, from −5.1 up.", "Without a U, the gap in r²SCAN of a compound with moments on an open d shell can be several times too narrow."]}}